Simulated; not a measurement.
{"formula": "VO2(IO3)", "space_group": "Cc", "property": "spin–orbit splittings at the band edges", "method": {"name": "r²SCAN with spin–orbit coupling", "program": "dft", "known_error": "In our tests on 11 semiconductors with no atom heavier than tellurium, r²SCAN's split-off energies were typically 5% under the measured ones (in Carrier and Wei, arXiv:cond-mat/0403409), while its gaps are usually too narrow, and its spin splittings have had only one test against measurement (Sakano et al., arXiv:1205.3005)."}, "notes": ["The bands, and so the gap, were made self-consistent with spin–orbit coupling, with no atom moved.", "Coordinates of k are in the reciprocal axes of the conventional cell.", "The remaining notes are on the crystal's structure and ground state.", "In our tests on thirteen oxides of pentavalent V, the gap in r²SCAN was from 13% narrower than the measured one to 30% wider, and more often wider."], "caution": "The crystal's structure or ground state is in some doubt; see the notes after the results.", "structure": {"cell": {"a": 9.122, "b": 6.376, "c": 7.076, "beta": 112.68}, "sites": [["V", "4a", 0, -0.0047, 0], ["I", "4a", 0.0039, 0.4857, 0.2302], ["O", "4a", 0.0417, 0.0603, 0.7522], ["O", "4a", 0.0402, 0.2934, 0.052], ["O", "4a", 0.0351, 0.2954, 0.4444], ["O", "4a", 0.311, 0.497, 0.3999], ["O", "4a", 0.2944, -0.0066, 0.1232]], "relaxed_in": "r²SCAN+rVV10", "starting_structure": "a calculated one from the Alexandria database"}, "values": {"r²SCAN_gap_without_the_coupling_eV": 2.2, "r²SCAN_gap_with_the_coupling_eV": 2.19, "valence_top_at": "zone-boundary point k = (0.5, 0.5, 0)", "conduction_bottom_at": "zone-boundary point k = (0.5, 0.5, 0)", "valence_spin_splitting_meV": 0, "valence_spin_splitting_coefficient_α_eV_Å": "under 0.05", "conduction_spin_splitting_meV": 4, "conduction_spin_splitting_coefficient_α_eV_Å": 0.06}, "ground_state": {"method": "r²SCAN+rVV10", "program": "dft", "energy_above_hull_meV_per_atom": 33, "magnetic_order": "none"}, "notes_on_the_results": {"notes": ["Without the coupling, neither edge is a threefold level that lies clear of the other bands, so no split-off energy is given.", "Spins at the valence edge: the band's two branches lie within 1 meV of each other. Near the zone-boundary point k = (0.5, 0.5, 0) they have no splitting that is linear in k, or one with a coefficient under 0.05 eV Å. The fit gives about 0.018, which is too small to be resolved here.", "Spins at the conduction edge: the band's two branches lie 3.6 meV apart. The edge lies 0.068 Å⁻¹ from the zone-boundary point k = (0.5, 0.5, 0), where time reversal makes them meet, and under 1 meV lower than the band there. Near that point they part by 2αk, with a linear coefficient α of 0.06 eV Å roughly along [0 1 3], under 0.05 roughly along [1 3 0], and next to nothing at right angles to both. The spins mix Rashba's pattern with Dresselhaus's. Their component along any one axis makes up at most 69% of their squared length, with each direction of k weighted by its splitting squared. The points that are equivalent to it, or nearly, have other axes, and over them all the share is 65%. Rashba's pattern makes up 31% of the spins' squared length, with the same weights.", "The remaining notes are on the crystal's structure and ground state.", "The crystal's relaxation moved far from the starting structure.", "The crystal's strongest bonds, judged by their lengths, formed chains before its relaxation, and now form a three-dimensional network."]}, "run_times": {"this_property": ["r²SCAN single point, 2 runs (14 atoms): 14 s (48 k-points) and 39 s (192 k-points) on 4 vCPUs (Intel Xeon).", "r²SCAN single point with band energies (14 atoms, 48 k-points, bands at 122 k-points): 8 s on 16 vCPUs (AMD EPYC).", "r²SCAN single point with band energies, 2 runs (14 atoms, 48 k-points): 21 s (bands at 17 k-points) and 26 s (bands at 54 k-points) on 4 vCPUs (Intel Xeon).", "r²SCAN+SOC single point with band energies (14 atoms, 48 k-points, with a search for the band edges over many further k-points): 50 s on 16 vCPUs (Intel Xeon).", "Together these used 22 vCPU-minutes."]}}